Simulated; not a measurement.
{"title": "A matched pair for the selective deposition of Mo: Mo(PhEt)₂, with butanal as the inhibitor, on Mo(110) and on SiO₂", "precursor": "Mo(PhEt)₂ [bis(ethylbenzene)molybdenum]", "inhibitor": "butanal", "co-reactant": "H₂ [hydrogen]", "series": ["Selective deposition: each precursor, after butanal, on two surfaces. The first is bare Mo(110), and the second is amorphous SiO₂ with 4.1 OH per nm²", "Selective deposition: Mo(PhEt)₂ [bis(ethylbenzene)molybdenum], after each inhibitor, on two surfaces. The first is bare Mo(110), and the second is amorphous SiO₂ with 4.1 OH per nm²"], "method": "Plane-wave PAW DFT, on periodic slabs. Learned potentials quenched any glass and proposed the poses and paths, and r²SCAN+rVV10 refined the lowest, so it gives the structures, bond lengths and charges. The other functionals' energies are single points on those structures, with hybrids only where the slab has a gap. A lower pose or path may exist, and only a few sorts of first reaction were searched. On a layer those were up to three sorts at what is left of the surface, and one attack on the inhibitor.", "known_errors": "Such calculations failed our test of whether they predict a measured selectivity. A kinetic rule, which we fixed beforehand, turned their energies into a call of growth on one surface, on the other, or with no selectivity. It was right for 22 of 50 published cases (44%), where always saying “no selectivity” is right for 25. Of the 25 selective cases it got 6 and had 3 backwards, and it called 9 of the other 25 selective. Where all the functionals agreed it was right for 19 of 38. On 24 further cases it got 11, as does that same guess. This tests the slabs, the energies and that rule together, and says nothing of any one energy's accuracy. The simpler comparisons of rates that are given here weren't tested themselves, and neither they nor the methods' agreement should be read as a forecast of whether or where a film grows. Each surface is one small, ideal patch, which is taken to stay as it is. A rate is that of the most reactive site that was found, however scarce, so a face with few such sites can seem as reactive as one with many. Steps, grain boundaries, dirt, later reactions, the precursor's decomposition in the gas and the growth of nuclei are left out, so a ratio of first steps' rates isn't a film's selectivity. This method's transition states missed our check against measurements: r²SCAN+rVV10 put 18 of 19, mostly of small molecules on silicon and metals, lower against the gas than experiments do, and was off by 0.38 eV on average (76% of their mean size, or 3.7 decades in a rate at 250 °C), and rev-vdW-DF2 by 0.30 eV (59%). A second check judged r²SCAN+rVV10's mean errors by pass marks that we fixed beforehand. Its measurements are mostly of small molecules, and its desorptions mostly of weakly bound ones, near 200 K. The 55 free-energy barriers to desorption from metals were 22% off, mostly too high, which passes, but is no better than guessing one value for all (rev-vdW-DF2 was 30% off, mostly too low, and misses). Without Au and Ag r²SCAN+rVV10's error is 32%, which would miss. The 31 on bare oxides and graphite were 18% off, which passes (rev-vdW-DF2 was 29% off, and misses). The 20 prefactors of desorption were 1.5 decades off, mostly too high, which only just passes, but is no better than guessing one value for all. The 16 free-energy barriers to a first reaction on metals were 26% off, mostly too low, which misses (rev-vdW-DF2 was 26% off, mostly too low, and misses). The 14 free-energy barriers to a layer's decomposition on metals were 51% off, mostly too high, which misses, and is no better than guessing one value for all (rev-vdW-DF2 was 50% off, and misses). The worst was four times too high, in a perfect layer that left its fragments no free site, and 3 more layers gave no value. The 10 chances that a precursor reacts at a collision were 4.2 decades off, too high in 8, which misses, and is no better than guessing one value for all (rev-vdW-DF2 was 4.0 decades off, too high in 8, and misses). About half of those references are our estimates from the dose that saturates a face, whereas the calculation is for its best site. The 12 chances that H₂ or CH₄ reacts at a collision with a metal were 1.6 decades off, too high in 12, which passes (rev-vdW-DF2 was 1.0 decades off, too high in 10, and passes). The 43 full layers' densities were 27% off, which misses. On metals the outcome was right for 42 of 43 molecules that react on heating, and 18 of 27 that leave whole, which misses. Another 5 of its slowest cases hadn't ended. No rate was checked for a precursor of Mo, Ru or Hf, on a native oxide, or for any precursor on a layer. The SiO₂ slab isn't in its lowest form. The values here count from the slab as it was prepared, unless they say otherwise.", "definitions": "Energies are electronic ones, in eV, with no zero-point term. A binding energy, a top and a reaction energy count from the surface and the molecule apart, and are negative where they lie lower. A reaction's top is its highest saddle, or what stands in for one, and its products may lie higher still. Its barrier is that top above the whole molecule's bound state, as it's given. No barrier was searched between that state and the gas or a path's start, so the desorption barrier is taken as the binding's size. A reaction's values are those of the site where its path was followed, and its product may lie lower at another. A table of the fastest reaction's rates takes each method's own fastest at each temperature. But on a layer each reaction's way in from the gas was followed too, and gives the top where it's the harder step. A layer's loss counts from the intact layer, with any co-reactant apart. It's that of one of the better-held molecules, so a weaker one may go sooner, and the last ones later. A method that has no value for it is given r²SCAN+rVV10's in the fates. Those and the uptakes are a freshly dosed layer's, before any co-reactant. A star marks what is bound to the surface, and ·H a molecule or ligand that has taken up a hydrogen.", "rates": {"about": "Rates are by transition-state theory, from each named method's energies on r²SCAN+rVV10's structures, with a value for each temperature. The spread is the range of the methods' logarithms. rev-vdW-DF2 and optB88-vdW are close kin, so their agreement shows little. Gases are ideal, with their translation, rigid rotation, symmetry number and spin. Calculated vibrations are r²SCAN+rVV10's harmonic ones, of the whole molecule and of the surface's light atoms that it engages. A small imaginary one counts as real, and any under 50 cm⁻¹ is raised to that. Estimated vibrations come from a rule of ours, which turns a gas's rigid motions into soft vibrations and is fitted to calculated ones, so their prefactors are only typical ones. On 919 calculated states, most of them outside that fit, it misses the free energy's thermal part by 12% on average (about 13-fold in a rate at 280 °C), and by far more with bulky ligands, so it's shifted to match a like calculated state where there is one. For a bulky precursor that is bonded or reacting on an insulator's layer, that shift instead comes from fits of ours to how tightly its structure is held, made on about 4,000 calculated states. With each face left out in turn, they miss those states' thermal part by 5% on average (about threefold in a rate at 250 °C). They're less sure in the most crowded states, and at a top that is no saddle. On a conductor's layer the same fits are used, and are less sure, since they were made on insulators. They're corrected there by half of their mean miss on the clean face, for that precursor or else for others. Every site is taken to cover 0.2 nm², to match the calculated one, to ignore its neighbours and to trap each molecule that strikes it while it's empty. Desorption follows from that by detailed balance. “At once” marks a constant over kT/h, about 10¹³ s⁻¹, where this theory fails and no spread is given. A reaction's rate is how fast an unreacted site is converted for good, if that were its only reaction. A product can fall back until its by-product leaves, or until a further step uses it up, which is assumed to take a second. Only the time that a site spends unreacted is counted, so a rate can exceed that step's. A layer's group that leaves as a molecule counts as lost only once it's in the gas. An H atom that splits off an arriving molecule on a metal is assumed not to return. The rate includes the wait for a molecule, so it can't exceed the collisions, and methods that all reach that limit may still differ on the barrier. Tunnelling, other conformers and a weakly bound molecule's free gliding are left out, so the spread isn't the whole error. These are single steps on an ideal face, and not rates of growth.", "celsius": [150, 250, 350], "pressures_Pa": {"precursor": 10, "inhibitor": 100, "co-reactant": 100}}, "surfaces": {"Mo(110)": {"is": "bare Mo(110)", "work_function_eV": {"r²SCAN+rVV10": 4.74}}, "SiO₂": {"is": "amorphous SiO₂ with 4.1 OH per nm²", "note": "This is one patch of 1.5 nm² of one glass, whose sites differ from each other and from other patches'. It has strained small rings, and hollows about 5 Å deep.", "slab's_band_edges_from_the_vacuum_eV": {"r²SCAN+rVV10": {"highest_filled": -8.15, "lowest_empty": -1.93}, "HSE06-D3(BJ)": {"highest_filled": -9.09, "lowest_empty": -1.75}}}}, "precursor_on_the_clean_surfaces": {"SiO₂": {"cell": "1.45 nm², 101 atoms before the gas, 1×1 k-points and 540 eV", "whole_molecule": {"held_by": "no bond or hydrogen bond, going by distances", "shortest_distances_Å": {"its Mo to the face's H": 2.83}, "bader_charge_of_the_bound_molecule_e": 0.12, "binding_energy_eV": {"r²SCAN+rVV10": -1.25, "rev-vdW-DF2": -1.07, "optB88-vdW": -1.46, "HSE06-D3(BJ)": -1.32, "ωB97M-V": -1.36, "spread": "0.39 eV (31%)"}, "vibrations": "calculated", "desorption": {"log10_prefactor_per_second_at_250_C": 18.4, "log10_rate_constant_per_second": {"r²SCAN+rVV10": [5.3, 7.8, 9.5], "rev-vdW-DF2": [7.4, 9.5, 10.9], "optB88-vdW": [2.8, 5.8, 7.8], "HSE06-D3(BJ)": [4.4, 7.1, 8.9], "ωB97M-V": [4.0, 6.8, 8.6], "spread": [4.6, 3.7, 3.1]}}}, "fastest_reaction_by_r²SCAN+rVV10_at_250_C": {"equation": "O–H* + Mo(PhEt)₂ → O–Mo(PhEt)(PhEt·H)*", "doubts": ["Its top is the highest structure on the lowest way through all that DFT's search calculated, and may be no true saddle.", "Some of these results are doubtful; see the notes after them."], "sort": "addition of the face's O–H to its PhEt ligand and its Mo", "lengths_at_its_top_Å": {"O–H, parting": 2.18, "H–C, forming": 1.13, "Mo–O, forming": 3.33}, "bader_charge_of_the_gas's_atoms_at_its_end_e": 0.81, "reaction_energy_eV": {"r²SCAN+rVV10": -1.13, "rev-vdW-DF2": -1.01, "optB88-vdW": -1.49, "HSE06-D3(BJ)": -1.05, "spread": "0.48 eV (42%)"}, "vibrations": "calculated", "log10_prefactor_per_second_at_250_C": 12.7, "notes_on_the_results": {"doubts": ["An approximate top stands in for its transition state, so its rate is rough. By r²SCAN+rVV10 at 250 °C its product mostly falls back, so its rate rests on the assumed further step, and would be higher if that is quicker.", "Its reaction energy is that of a lower form of the product, to which no way was calculated."]}}, "other_reactions": [{"equation": "Mo(PhEt)₂ → Mo(PhEt)* + PhEt", "doubts": ["Some of these results are doubtful; see the notes after them."], "r²SCAN+rVV10": {"reaction_energy_with_the_by_product_in_the_gas_eV": 1.58}, "notes_on_the_results": {"doubts": ["Its top is a constrained structure, and no saddle."]}}]}}, "inhibitor_on_the_clean_surfaces": {"Mo(110)": {"cell": "1.12 nm², 64 atoms before the gas, 3×3 k-points and 540 eV", "whole_molecule": {"held_by": "2 bonds between its O and the face's Mo and 4 bonds between its C and the face's Mo", "shortest_distances_Å": {"its O to the face's Mo": 2.08, "its C to the face's Mo": 2.26}, "its_most_stretched_bond": "C–O, by 18%", "bader_charge_of_the_bound_molecule_e": -1.02, "binding_energy_eV": {"r²SCAN+rVV10": -2.6, "rev-vdW-DF2": -2.31, "optB88-vdW": -2.25, "spread": "0.35 eV (13%)"}, "vibrations": "calculated", "desorption": {"log10_prefactor_per_second_at_250_C": 18.7, "log10_rate_constant_per_second": {"r²SCAN+rVV10": [-12.1, -6.2, -2.2], "rev-vdW-DF2": [-8.6, -3.4, 0.1], "optB88-vdW": [-8.0, -2.9, 0.6], "spread": [4.1, 3.3, 2.8]}}}, "fastest_reaction_by_r²SCAN+rVV10_at_250_C": {"equation": "butanal → C₄H₇O* + H*, by C–H scission", "doubts": ["Some of these results are doubtful; see the notes after them."], "sort": "scission of one of its C–H bonds", "lengths_at_its_top_Å": {"C–H, parting": 1.58}, "bader_charge_of_the_gas's_atoms_at_its_end_e": -1.55, "barrier_eV": {"r²SCAN+rVV10": 0.28, "rev-vdW-DF2": 0.26, "optB88-vdW": 0.3, "spread": "0.04 eV (14%)"}, "top_eV": {"r²SCAN+rVV10": -2.32, "rev-vdW-DF2": -2.04, "optB88-vdW": -1.96, "spread": "0.36 eV (16%)"}, "vibrations": "calculated", "log10_prefactor_per_second_at_250_C": 13.1, "notes_on_the_results": {"doubts": ["By r²SCAN+rVV10 at 250 °C its H could return within a second, so its rate holds only if that H is carried off."]}}}, "SiO₂": {"cell": "1.45 nm², 101 atoms before the gas, 1×1 k-points and 540 eV", "whole_molecule": {"held_by": "2 hydrogen bonds between its O and the face's H", "shortest_distances_Å": {"its O to the face's H": 1.8}, "bader_charge_of_the_bound_molecule_e": 0.05, "binding_energy_eV": {"r²SCAN+rVV10": -1.19, "rev-vdW-DF2": -1.14, "optB88-vdW": -1.36, "HSE06-D3(BJ)": -1.23, "ωB97M-V": -1.19, "spread": "0.22 eV (18%)"}, "vibrations": "calculated", "desorption": {"log10_prefactor_per_second_at_250_C": 18.0, "log10_rate_constant_per_second": {"r²SCAN+rVV10": [5.1, 7.6, 9.2], "rev-vdW-DF2": [5.7, 8.1, 9.6], "optB88-vdW": [3.0, 5.9, 7.8], "HSE06-D3(BJ)": [4.6, 7.2, 8.9], "ωB97M-V": [5.1, 7.6, 9.2], "spread": [2.7, 2.2, 1.8]}}}, "fastest_reaction_by_r²SCAN+rVV10_at_250_C": {"equation": "O–H* + butanal → O–(butanal·H)*", "doubts": ["Some of these results are doubtful; see the notes after them."], "sort": "addition of the face's O–H across its C=O bond", "lengths_at_its_top_Å": {"O–H, parting": 1.63, "H–O, forming": 1.02, "C–O, forming": 2.07}, "bader_charge_of_the_gas's_atoms_at_its_end_e": -0.03, "barrier_eV": {"r²SCAN+rVV10": 1.19, "rev-vdW-DF2": 1.15, "optB88-vdW": 1.25, "HSE06-D3(BJ)": 1.35, "ωB97M-V": 1.41, "spread": "0.26 eV (22%)"}, "top_eV": {"r²SCAN+rVV10": 0.0, "rev-vdW-DF2": 0.01, "optB88-vdW": -0.12, "HSE06-D3(BJ)": 0.12, "ωB97M-V": 0.22, "spread": "0.34 eV"}, "vibrations": "calculated", "log10_prefactor_per_second_at_250_C": 12.4, "notes_on_the_results": {"doubts": ["By r²SCAN+rVV10 at 250 °C its product mostly falls back, so its rate rests on the assumed further step, and would be higher if that is quicker."]}}, "other_reactions": [{"equation": "butanal → C₄H₈O*, with new covalent bonds"}]}}, "inhibitor_layers": {"Mo(110)": {"form": "a layer of C₄H₇O from butanal, held by O–Mo and C–Mo bonds (butanal → C₄H₇O* + ½ H₂)", "molecules_in_the_cell": 9, "molecules_per_nm2": 5.9, "height_Å": 5.9, "bonds_to_the_face": {"C–Mo": {"for_each_molecule": 2.0, "mean_Å": 2.39}, "O–Mo": {"for_each_molecule": 2.4, "mean_Å": 2.19}}, "share_of_the_face_hidden_from_above": 1.0, "widest_opening_from_above_Å": 0.3, "widest_opening_with_one_missing_Å": 0.4, "energy_of_adding_the_first_eV": {"r²SCAN+rVV10": -2.38, "rev-vdW-DF2": -2.19, "optB88-vdW": -2.13, "spread": "0.25 eV (11%)"}, "loss_by_H₂": {"equation": "C₄H₇O* + H₂ → butanal + H*", "doubts": ["Some of these results are doubtful; see the notes after them."], "top_eV": {"r²SCAN+rVV10": 0.79, "rev-vdW-DF2": 0.88, "optB88-vdW": 0.77, "spread": "0.11 eV (14%)"}, "reaction_energy_with_the_by_product_in_the_gas_eV": {"r²SCAN+rVV10": 0.95, "rev-vdW-DF2": 0.86, "optB88-vdW": 1.01, "spread": "0.15 eV (16%)"}, "vibrations": "calculated", "log10_rate_per_molecule_per_second": {"r²SCAN+rVV10": [-5.8, -3.7, -2.4], "rev-vdW-DF2": [-6.8, -4.6, -3.1], "optB88-vdW": [-5.5, -3.6, -2.2], "spread": [1.3, 1.0, 0.9]}, "notes_on_the_results": {"doubts": ["Its saddle is very loose, or another motion's.", "This is of H₂'s binding. No bound state of the whole molecule was found.", "The layer is crowded, in that its weakest molecule gains 1.8 eV less than a lone one in r²SCAN+rVV10. Any one molecule's loss can relieve that, so a fast loss may only thin the layer."]}}}, "SiO₂": {"no_layer": "No layer was built, since by r²SCAN+rVV10 the whole molecule leaves within a second even at 100 °C, and no reaction that was found would leave a lasting product within an hour at 1 kPa and up to 400 °C."}}, "precursor_on_a_full_layer": {"Mo(110)": {"cell": "1.54 nm², with 196 atoms in the slab and its layer, 2×2 k-points and a cutoff of 540 eV", "whole_molecule": {"held_by": "no bond or hydrogen bond, going by distances", "shortest_distances_Å": {"its H to an inhibitor's H": 2.16}, "height_of_its_Mo_above_the_undisturbed_layer's_highest_heavy_atom_Å": 3.0, "bader_charge_of_the_bound_molecule_e": 0.06, "binding_energy_eV": {"r²SCAN+rVV10": -0.67, "rev-vdW-DF2": -0.57, "optB88-vdW": -0.87, "spread": "0.30 eV (45%)"}, "vibrations": "estimated", "desorption": {"log10_rate_constant_per_second": {"r²SCAN+rVV10": [11.8, "at once", "at once"], "rev-vdW-DF2": [12.9, "at once", "at once"], "optB88-vdW": [9.4, 11.2, 12.3], "spread": [3.5, null, null]}}}, "fastest_reaction_by_r²SCAN+rVV10_at_250_C": {"equation": "Mo(PhEt)₂ → C₁₆H₁₉Mo* + H*, by C–H scission", "doubts": ["Some of these results are doubtful; see the notes after them."], "sort": "scission of one of its C–H bonds", "lengths_at_its_top_Å": {"C–H, parting": 1.83}, "barrier_eV": {"r²SCAN+rVV10": 3.02, "rev-vdW-DF2": 3.19, "optB88-vdW": 3.21, "spread": "0.19 eV (6%)"}, "reaction_energy_eV": {"r²SCAN+rVV10": 1.6, "rev-vdW-DF2": 2.06, "optB88-vdW": 1.73, "spread": "0.46 eV (29%)"}, "vibrations": "estimated", "log10_prefactor_per_second_at_250_C": 11.5, "notes_on_the_results": {"doubts": ["By r²SCAN+rVV10 at 250 °C its H could return within a second, so its rate holds only if that H is carried off.", "Its saddle wasn't followed down to the reactants and the products."]}}, "log10_rate_of_the_fastest_reaction_per_site_per_second": {"r²SCAN+rVV10": [-29.5, -24.5, -21.0], "rev-vdW-DF2": [-32.6, -27.0, -23.1]}}}, "precursor_on_a_layer_with_one_molecule_missing": {"Mo(110)": {"cell": "1.54 nm², with 184 atoms in the slab and its layer, 2×2 k-points and a cutoff of 540 eV", "whole_molecule": {"held_by": "no bond or hydrogen bond, going by distances", "shortest_distances_Å": {"its H to an inhibitor's H": 2.25}, "height_of_its_Mo_above_the_undisturbed_layer's_highest_heavy_atom_Å": 2.6, "bader_charge_of_the_bound_molecule_e": 0.07, "binding_energy_eV": {"r²SCAN+rVV10": -0.68, "rev-vdW-DF2": -0.55, "optB88-vdW": -0.88, "spread": "0.33 eV (49%)"}, "vibrations": "estimated", "desorption": {"log10_prefactor_per_second_at_250_C": 18.4, "log10_rate_constant_per_second": {"r²SCAN+rVV10": [11.6, 13.0, "at once"], "rev-vdW-DF2": ["at once", "at once", "at once"], "optB88-vdW": [9.3, 11.1, 12.3]}}}, "fastest_reaction_by_r²SCAN+rVV10_at_250_C": {"equation": "Mo(PhEt)₂ → C₁₆H₁₉Mo* + H*, by C–H scission", "doubts": ["Some of these results are doubtful; see the notes after them."], "sort": "scission of one of its C–H bonds", "lengths_at_its_top_Å": {"C–H, parting": 1.71}, "barrier_eV": {"r²SCAN+rVV10": 1.95, "rev-vdW-DF2": 2.02, "optB88-vdW": 2.0, "spread": "0.07 eV (4%)"}, "reaction_energy_eV": {"r²SCAN+rVV10": 0.23, "rev-vdW-DF2": 0.58, "optB88-vdW": 0.32, "spread": "0.35 eV (152%)"}, "vibrations": "estimated", "log10_prefactor_per_second_at_250_C": 11.4, "notes_on_the_results": {"doubts": ["By r²SCAN+rVV10 at 250 °C its H could return within a second, so its rate holds only if that H is carried off."]}}, "log10_rate_of_the_fastest_reaction_per_site_per_second": {"r²SCAN+rVV10": [-16.6, -14.1, -12.3], "rev-vdW-DF2": [-19.0, -16.0, -14.0], "optB88-vdW": [-15.0, -12.7, -11.2], "spread": [4.0, 3.3, 2.8]}}}, "comparison": {"about": "These are calculated steps on ideal slabs, and no forecast of whether or where a film grows, even where the methods agree. A rule that we built on such steps called 22 of 50 published cases of selective deposition rightly (44%), where always saying “no selectivity” gets 25. What follows comes from the same states as the rates above. The precursor's uptake is how often an empty site gains it for at least a second. Where the bound molecule stays that long, every collision is assumed to count, less any that a calculated saddle before that state turns back. Otherwise it's the collisions times the chance of its likeliest reaction that leaves its central atom there. It has a range where a product can fall back or carry that atom off, or where the whole molecule, if it ignored its neighbours, would fill most sites but leaves within a second, as the further step that uses that state up takes a second or no time. Where r²SCAN+rVV10 has a by-product leave within that second, its calculated exit is the further step, and gives no range. By our own criterion the inhibitor stays where a lone molecule takes the layer's form within 100 s at 100 Pa, and then can't return to the gas within a second. A form that loses an H to a metal, or an acidic one to a bare metallic nitride's N or a metal's adsorbed O (whose hop to the metal is assumed), stays instead unless it's over 0.2 eV uphill in free energy, with that H adsorbed or gone as H₂ at 0.1 Pa, and always where we lack the H's energy. The layer is then taken to be complete, unless heat removes one of its molecules, or takes one over the top of a scission on a metal (other than a β hydrogen's), within a second, which may only thin it, and the precursor then has no rate. Nor has it where a form that wouldn't last crosses such a top, or loses one of two fragments other than H, sooner than it returns to the gas. Otherwise, where no form stays the surface is taken to be clean, though a few molecules may still break there, and where only another form does, whose layer wasn't calculated, the precursor has no rate. A layer is full by our own cut-off on what a further molecule gains, and a missing molecule's site is as it was before the inhibitor came. Further bonds, cross-links and reactions of a molecule's leftover ligands are left out, and only a few sorts of loss were searched. A form that has given off a by-product is assumed not to return, though on a hydroxylated oxide it might, by taking a neighbouring OH's proton.", "the_inhibitor's_fate": {"Mo(110)": {"note": "These leave out its decomposition, which has no calculated rate.", "r²SCAN+rVV10": ["stays unless it decomposes", "stays unless it decomposes", "stays but may not fill its layer"], "rev-vdW-DF2": ["stays but may not fill its layer", "stays but may not fill its layer", "stays but may not fill its layer"], "optB88-vdW": ["stays unless it decomposes", "stays but may not fill its layer", "stays but may not fill its layer"]}, "SiO₂": {"r²SCAN+rVV10": ["reacts too slowly to stay", "reacts too slowly to stay", "reacts too slowly to stay"], "rev-vdW-DF2": ["reacts too slowly to stay", "reacts too slowly to stay", "reacts too slowly to stay"], "optB88-vdW": ["reacts too slowly to stay", "reacts too slowly to stay", "reacts too slowly to stay"], "HSE06-D3(BJ)": ["reacts too slowly to stay", "reacts too slowly to stay", "reacts too slowly to stay"], "ωB97M-V": ["reacts too slowly to stay", "reacts too slowly to stay", "reacts too slowly to stay"]}}, "log10_of_the_precursor's_uptake_on_Mo(110)_over_that_on_SiO₂": {"without the inhibitor": {"r²SCAN+rVV10": ["5.9 to 7.4", "5.9 to 9.7", "5.9 to 11.3"], "rev-vdW-DF2": ["6.5 to 8.9", "6.4 to 10.9", "6.3 to 12.3"], "optB88-vdW": ["0.0 to 3.2", "2.0 to 6.3", "2.6 to 8.4"], "spread": [6.5, 4.6, 3.9]}}, "at_250_C": {"the inhibitor": "By r²SCAN+rVV10, on Mo(110) the inhibitor stays unless it decomposes, and on SiO₂ it reacts too slowly to stay. On Mo(110) no rate is given for the layer's loss by heat. The film's own surface is like Mo(110), so in this model further doses of the inhibitor would fare on the film as they do there.", "without the inhibitor": "By r²SCAN+rVV10, on Mo(110) the precursor binds by 4.0 eV and stays, and is assumed to be taken up at every collision, which is an upper limit, as any barrier on its way in is left out. On Mo(110) its bound state already has a bond far longer than in the gas, and so is partly reacted. On SiO₂ the precursor is taken up by reacting (O–H* + Mo(PhEt)₂ → O–Mo(PhEt)(PhEt·H)*), at very roughly 10^-6 s⁻¹, or at very roughly 10^-2 s⁻¹ if that product, which can fall back, is used up at once. On SiO₂ the top is approximate, so the rate is rough. On SiO₂ that reaction may have an easier way than the one that is given, so the rate may be too low. Its calculated uptake is at least tenfold faster on Mo(110) by all 3 methods."}}}